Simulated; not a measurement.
{"formula": "AmCu2", "space_group": "P6/mmm", "property": "plasma frequency and Fermi velocity", "method": {"name": "r²SCAN", "program": "The DFT code and BoltzTraP2 26.3.1", "known_error": "In our tests on 28 metals, its plasma frequencies missed the measured ones by 13% in the median and were mostly too high, most of all in the magnets Fe and FeSn, at 1.7 and 2.6 times the measured."}, "notes": ["BoltzTraP2 interpolated the bands from 1053 irreducible k-points. The sums over the Fermi surface are at 300 K, without spin–orbit coupling, averaged over magnetic domains. The plasma frequency is Drude's, unscreened. All electrons are taken to have one mean free path λ, which isn't calculated. Correlations that make electrons heavier are left out.", "In reality an actinide's 5f bands are much changed by spin–orbit coupling and by correlation, which are left out, so these figures are only a rough guide wherever those bands reach the Fermi level.", "These are the figures of the magnetic order that is given, and can change much with that order.", "The remaining notes are on the crystal's structure and ground state.", "Nearly all the compounds of Am from which the hull is built are copies of like elements' compounds, so a missing competing phase is likelier than usual.", "A partly filled 5f shell has several states in r²SCAN, and a calculation can end in one that is up to 0.1 eV per atom above the lowest, with another gap and another ranking of the magnetic orders. In our tests, r²SCAN's volumes for metals with moments on americium ran from 4 to 15% too large. In our tests against measurement, r²SCAN bound trivalent americium too weakly, by about 0.8 eV for each Am atom, and tetravalent by 0.4. So it can make americium divalent where it really isn't.", "The ground state's moments on americium are the spins alone, without the orbital moments that spin–orbit coupling brings. In trivalent americium, the usual kind, the orbital moment cancels the spin, so americium may really have no moment.", "DFT can miss strong correlation in the 5f bands of americium, so the real states at the Fermi level may be quite different.", "r²SCAN can give a metal moments that are too large, or that the real one lacks, and can choose the wrong order."], "caution": "The crystal's structure or ground state is in some doubt; see the notes after the results.", "values": {"plasma_frequency_eV": 3.4, "rms_fermi_velocity_1e5_m_per_s": 3.85, "resistivity_times_mean_free_path_1e-16_ohm_m2": 17.4, "lowest_plasma_frequency_eV": 2.68, "highest_plasma_frequency_eV": 3.71, "resistivity_times_mean_free_path_along_best_axis_1e-16_ohm_m2": 15.0, "resistivity_times_mean_free_path_along_worst_axis_1e-16_ohm_m2": 25.3}, "structure": {"cell": {"a": 4.209, "c": 3.771}, "sites": [["Am", "1a", 0, 0, 0], ["Cu", "2d", "1/3", "2/3", 0.5]], "relaxed_in": "r²SCAN", "starting_structure": "a guess, made by putting other elements into another crystal's structure, with its cell estimated from like compounds, by learned potentials and a fit to DFT's volumes"}, "ground_state": {"method": "r²SCAN", "program": "dft", "energy_above_hull_meV_per_atom": 27, "magnetic_order": "antiferromagnetic"}, "notes_on_the_results": {"notes": ["The plasma frequency is 3.71 eV in the ab plane and 2.68 along c, with a root mean square of 3.40. On their own k-mesh, these sums have 0.58 states per eV and atom at the Fermi level.", "The resistivity times λ is 15.0 × 10⁻¹⁶ Ω m² in the ab plane and 25.3 along c, with a harmonic mean of 17.4.", "The remaining notes are on the crystal's structure and ground state.", "The crystal lies 27 meV per atom above another structure of this formula, one built by analogy with a form of YbCu₂, in space group P6_3/mmc.", "Spin–orbit coupling takes the ground state's density of states at the Fermi level from 0.60 to 0.93 per eV per atom. So large a change may come from a sharp peak, and is then unreliable."]}, "run_times": {"this_property": ["r²SCAN single point with band energies, 11 runs (12 atoms, 1,536 k-points, spin-polarised): from 5.7 min (bands at 63 k-points) to 9.5 min (bands at 263 k-points) on 16 vCPUs (Intel Xeon), summing to 76 min.", "BoltzTraP2, band interpolation and Boltzmann transport, 4 runs (12 atoms, 24 bands): from 6 s (63 irreducible k-points) to 13 s (1,053 irreducible k-points) on 4 vCPUs, summing to 39 s.", "Together these used 20 vCPU-hours."]}}